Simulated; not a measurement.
{"formula": "Rb2HgIn2I6", "space_group": "P-1", "property": "electric field gradients and quadrupole couplings", "method": {"name": "r²SCAN+rVV10", "program": "dft", "known_error": "These runs use's own PAW data, which differ from the ground state's."}, "notes": ["The gradients are for atoms at rest. Vzz is the tensor's principal value of largest size. A coupling is the size of eQVzz/h, for the isotope's tabulated quadrupole moment Q (Stone, IAEA, INDC(NDS)-0833, 2021). A site's number counts its element's sites in the structure's order.", "Spin–orbit coupling is left out, which can move the gradients at and beside Hg, In and I. In our tests it moved some heavy elements' by next to nothing, and Bi's in Bi₂Se₃ by over half.", "We haven't compared a gradient at Hg with measurement, so the known error doesn't cover it.", "The remaining notes are on the crystal's structure and ground state.", "The gap of a halide in r²SCAN+rVV10 is typically 25 to 35% too narrow, by our tests."], "caution": "The crystal's structure or ground state is in some doubt; see the notes after the results.", "structure": {"cell": {"a": 5.173, "b": 9.803, "c": 10.572, "alpha": 104.94, "beta": 118.38, "gamma": 87.75}, "sites": [["Rb", "2i", 0.4211, 0.2894, 0.6573], ["Hg", "1a", 0, 0, 0], ["In", "2i", 0.2509, 0.8158, 0.8636], ["I", "2i", 0.0932, 0.4392, 0.3301], ["I", "2i", 0.3555, 0.9025, 0.6482], ["I", "2i", 0.7648, 0.6969, 1.0435]], "relaxed_in": "r²SCAN+rVV10", "starting_structure": "a calculated one from the Alexandria database"}, "values": {"sites": {"Rb": {"Vzz_1e21_V_per_m2": -1.56, "asymmetry": 0.43, "isotope": "87Rb", "quadrupole_coupling_size_MHz": 5.04, "highest_NQR_line_MHz": 2.6}, "Hg": {"Vzz_1e21_V_per_m2": -62.4, "asymmetry": 0.09, "Vzz_axis": "towards a neighbouring In", "isotope": "201Hg", "quadrupole_coupling_size_MHz": 584, "highest_NQR_line_MHz": 293}, "In": {"Vzz_1e21_V_per_m2": -15.4, "asymmetry": 0.18, "isotope": "115In", "quadrupole_coupling_size_MHz": 288, "highest_NQR_line_MHz": 47.9}, "I1": {"Vzz_1e21_V_per_m2": 44.7, "asymmetry": 0.13, "isotope": "127I", "quadrupole_coupling_size_MHz": 743, "highest_NQR_line_MHz": 222}, "I2": {"Vzz_1e21_V_per_m2": 37.4, "asymmetry": 0.36, "isotope": "127I", "quadrupole_coupling_size_MHz": 623, "highest_NQR_line_MHz": 182}, "I3": {"Vzz_1e21_V_per_m2": 39.9, "asymmetry": 0.26, "isotope": "127I", "quadrupole_coupling_size_MHz": 664, "highest_NQR_line_MHz": 197}}}, "ground_state": {"method": "r²SCAN+rVV10", "program": "dft", "energy_above_hull_meV_per_atom": 0, "magnetic_order": "none"}, "notes_on_the_results": {"notes": ["The remaining notes are on the crystal's structure and ground state.", "The crystal's relaxation moved far from the starting structure."]}, "run_times": {"this_property": ["r²SCAN+rVV10 single point with electric field gradients (11 atoms, 96 k-points): 44 s on 4 vCPUs (Intel Xeon)."]}}